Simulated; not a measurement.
{"formula": "Na4ThMo4O16", "space_group": "I4_1/a", "property": "refractive index and optical absorption", "method": {"name": "r²SCAN by independent particles, moved to HSE06's gap, without excitons, local fields, phonons or spin–orbit coupling", "program": "dft", "known_error": "In our tests on 54 crystals with direct gaps over 1.2 eV, it missed the refractive index measured below the gap by 3% on average, while Abbe numbers were about a quarter too high, and absorption near the edge was often only half the measured."}, "notes": ["The onsets share the error of HSE06's gap. In our tests on 35 oxides of early transition metals to which it gave over 4 eV, HSE06's gap was always wider than the measured one, mostly an edge of absorption, by 1.0 eV on average.", "The remaining notes are on the crystal's structure and ground state.", "In a wide-gap oxide of Ti, V, Nb, Ta, Mo or W, the gap in r²SCAN is typically 0 to 15% below the measured edge of absorption, by our tests."], "values": {"refractive_index_at_long_wavelengths": 1.89, "electronic_permittivity": 3.56, "refractive_index_at_589_nm": 1.93, "refractive_index_at_589_nm_by_polarisation": {"across c": 1.93, "along c": 1.92}, "birefringence_at_long_wavelengths": 0.012, "birefringence_at_589_nm": 0.012, "abbe_number": 30, "onset_of_direct_absorption_at_1_per_μm_eV": 5.54, "onset_above_band_gap_eV": 0.11, "onset_of_direct_absorption_at_10_per_μm_eV": 5.73, "direct_absorption_at_589_nm_per_μm": 0, "efficiency_of_an_ideal_solar_cell_0.5_μm_thick_by_direct_absorption_percent": 0.0}, "structure": {"origin_choice": 2, "cell": {"a": 11.435, "c": 11.807}, "sites": [["Na", "16f", 0.1198, 0.0316, 0.3438], ["Th", "4a", 0, 0.25, 0.125], ["Mo", "16f", 0.0917, 0.0689, 0.8669], ["O", "16f", 0.0399, 0.4088, 0.7975], ["O", "16f", 0.0605, 0.3637, 0.2873], ["O", "16f", 0.0887, 0.4288, 0.06], ["O", "16f", 0.1781, 0.4561, 0.4805]], "relaxed_in": "r²SCAN", "starting_structure": "a calculated one from the Materials Project"}, "ground_state": {"method": "r²SCAN", "program": "dft", "energy_above_hull_meV_per_atom": 0, "magnetic_order": "none"}, "notes_on_the_results": {"notes": ["Every transition is moved up by 1.08 eV, which makes the least direct gap 5.43 eV, as in HSE06. That is also its band gap, to within 0.02 eV.", "The transition across r²SCAN's least direct gap, at Γ, is forbidden or nearly so: its Kane energy 2|p|²/m is under 0.01 eV. The first transition at that point whose mean Kane energy is 1 eV or more lies 0.55 eV higher.", "The polarisations' onsets lie close together: their spread, from where one reaches 1 per μm to where all do, is 0.01 eV.", "Up to 12 eV, the mean ε₂, smoothed by 0.1 eV, has peaks of 8.0 at 6.1 eV and 5.8 at 9.2 eV."]}, "run_times": {"this_property": ["HSE06 single point with band energies (50 atoms, 2×2×2 k-mesh, bands at 2 k-points): 53 s on 16 vCPUs (AMD EPYC).", "r²SCAN single point with independent-particle optics (50 atoms, 3×3×3 k-mesh, 423 bands, k·p interpolation between the k-points): 62 s on 16 vCPUs (AMD EPYC).", "r²SCAN single point with independent-particle optics (50 atoms, 3×3×3 k-mesh, 1 k-point for the optics, 153 empty bands): 40 s on 16 vCPUs (AMD EPYC).", "Together these used 41 vCPU-minutes."]}}